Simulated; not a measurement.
{"formula": "TbScO3", "space_group": "Pnma", "property": "relaxed structure and ground state", "method": {"name": "r²SCAN+rVV10", "program": "our DFT code", "in_general": "The crystal is relaxed with density functional theory in our DFT code, a plane-wave PAW code, using r²SCAN+rVV10, with spin. That is r²SCAN, a meta-GGA functional, with the nonlocal rVV10 term for dispersion forces. DFT starts from a learned potential's guess (PET-MAD or PET-OMat) where that lies near the starting structure, and from the starting structure too where the guess goes far. A few collinear magnetic orders are tried wherever a moment survives, and the relaxation keeps the starting symmetry unless such an order lowers it. All this is at 0 K, for perfectly ordered crystals, without zero-point energy, spin–orbit coupling or a Hubbard U.", "caveats": ["Holding 4f in the core leaves false steps in formation energy. Beyond La's own error against measurement, our sesquioxides in plain r²SCAN are bound too weakly by 0.4 eV for each Pr, 0.25 for Nd and 0.1 for Sm, and too strongly by up to 0.1 for Tb to Er and 0.2 for Tm.", "The steps are smaller in alloys. The energy above competing phases mostly cancels these steps. A frozen 4f shell overstates the lanthanides' contraction. In our r²SCAN tests against measured cells, insulators' volumes were typically 2% too large with Pr or Nd and 1 to 2% too small with Dy to Tm, against 0.5% too large with Y, La or Lu.", "Tb's filled 4f level can really lie above the anions' bands, and narrow the gap greatly. Tb₂O₃'s measured optical gap is 3.8 eV (quoted by Gillen et al., arXiv:1208.0503), while in our test HSE06 gave 5.1 with that shell frozen.", "Our PAW files hold the 4f electrons of Tb in the core, as those of a trivalent ion, so its 4f moments and levels are left out unless a method treats that shell by name."]}, "notes": ["Tb is calculated as trivalent, with its 4f electrons held in the core, so their moment and levels are left out. Its PAW file is pslibrary's, regenerated by Quantum ESPRESSO 7.5's atomic code with an added f projector that was set by agreement with VASP.", "Holding 4f in the core leaves false steps in formation energy. Beyond La's own error against measurement, our sesquioxides in plain r²SCAN are bound too weakly by 0.4 eV for each Pr, 0.25 for Nd and 0.1 for Sm, and too strongly by up to 0.1 for Tb to Er and 0.2 for Tm. Gd's and Lu's, with 4f in the valence, are 0.15 and 0.2 too weak on that scale. The steps are smaller in alloys. The energy above competing phases mostly cancels these steps. A frozen 4f shell overstates the lanthanides' contraction. In our r²SCAN tests against measured cells, insulators' volumes were typically 2% too large with Pr or Nd and 1 to 2% too small with Dy to Tm, against 0.5% too large with Y, La or Lu. Tb's filled 4f level can really lie above the anions' bands, and narrow the gap greatly. Tb₂O₃'s measured optical gap is 3.8 eV (quoted by Gillen et al., arXiv:1208.0503), while in our test HSE06 gave 5.1 with that shell frozen."], "values": {"volume_Å3_per_atom": 12.21, "density_g_per_cm3": 6.85, "band_gap_eV": 5.08, "least_direct_gap_eV": 5.08, "magnetic_order_without_4f_moments": "none"}, "structure": {"cell": {"a": 5.716, "b": 7.881, "c": 5.42}, "sites": [["Tb", "4c", 0.0637, 0.25, 0.4805], ["Sc", "4a", 0, 0, 0], ["O", "4c", 0.4468, 0.25, 0.6266], ["O", "8d", 0.1941, 0.5659, 0.6911]], "relaxed_in": "r²SCAN+rVV10", "starting_structure": "a measured one from the Crystallography Open Database", "before_relaxation": {"space_group": "Pnma", "cell": {"a": 5.729, "b": 7.917, "c": 5.465}, "sites": [["Tb", "4c", 0.0595, 0.25, 0.4836], ["Sc", "4a", 0, 0, 0], ["O", "4c", 0.4449, 0.25, 0.6202], ["O", "8d", 0.2007, 0.5564, 0.6918]]}}, "measured": ["Measured at an unlisted temperature: a = 5.729 Å, b = 7.917 Å and c = 5.465 Å (Liferovich and Mitchell, Journal of Solid State Chemistry 177, 2188, 2004; COD 1534045). The relaxed volume is 1.5% smaller. In the measured cell, the relaxed fractional coordinates put every atom within 0.09 Å of its measured place."], "notes_on_the_results": {"notes": ["Relaxed TbScO₃: space group Pnma, 20 atoms in the primitive cell, 12.21 Å³ per atom, 6.85 g/cm³", "Neighbours: Tb has 8 O at 2.23 to 2.84 Å [1 more O at 3.36 Å]. Sc has 6 O (2 at 2.07, 2 at 2.10 and 2 at 2.11 Å) [ScO₆ octahedron]. O1 has 2 Sc at 2.11 Å and 2 Tb at 2.23 and 2.33 Å. O2 has 2 Sc at 2.07 and 2.10 Å and 3 Tb (1 at 2.27, 1 at 2.55 and 1 at 2.84 Å). The shortest Tb–Sc distance is 3.18 Å, Tb–Tb 3.80 Å and Sc–Sc 3.94 Å.", "Formation energy: −3.936 eV per atom, from hcp Tb (space group P6_3/mmc; taken without spin, though weak 5d moments would lower it by about 20 meV per atom), hcp Sc (space group P6_3/mmc, ferromagnetic in r²SCAN+rVV10, unlike the real metal; the moments lower it by about 40 meV per atom) and O₂ molecules.", "Magnetism: no moments survive from a start with parallel spins. Tb's 4f moment is left out, since its 4f electrons are held in the core.", "Band gap (r²SCAN+rVV10): 5.08 eV, direct, at Γ."]}, "run_times": {"this_calculation": ["Our DFT code, r²SCAN+rVV10 single point (20 atoms, 36 k-points, spin-polarised): 10 s on 4 vCPUs (AMD EPYC).", "Our DFT code, r²SCAN+rVV10 single point (20 atoms, 180 k-points): 9 s on 16 vCPUs (AMD EPYC).", "Our DFT code, r²SCAN+rVV10 relaxation (20 atoms, 36 k-points, 5 steps): 6 s on 16 vCPUs (AMD EPYC).", "Our DFT code, r²SCAN+rVV10 single point with band energies (20 atoms, 36 k-points, bands at 70 k-points): 6 s on 16 vCPUs (AMD EPYC).", "Our DFT code, r²SCAN+rVV10 single point with band energies (20 atoms, 36 k-points, bands at 4 k-points): 6 s on 4 vCPUs (AMD EPYC).", "Together these used 6.7 vCPU-minutes."]}}